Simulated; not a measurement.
{"material": "amorphous Sn₄₅Zn₂₁Ga₂₀Zr₁₄ oxide", "nominal_atomic_percent": {"Ga": 7.43, "O": 62.83, "Sn": 16.73, "Zn": 7.81, "Zr": 5.2}, "how_its_cells_were_made": "The learned potential PET-MAD-S 1.6 cooled 6 melts of about 102 atoms (starting temperature 2900 to 3600 K) at 64 to 78 K/ps, with its pressure corrected to DFT's, to 45% of their starting temperature, and then to 300 K in a few ps. VASP, in r²SCAN+rVV10 without spin, then relaxed each glass's atoms and volume at 0 K. Springs kept the hot anions from pairing. So fast a quench leaves more disorder than a real glass has, and the composition may really crystallise or unmix.", "cell": "Number 6 of 6. One cell's values scatter about the glass's.", "atoms_in_the_cell": {"Ga": 8, "O": 64, "Sn": 17, "Zn": 8, "Zr": 5}, "structure": {"method": "A learned potential's quench, last relaxed in r²SCAN+rVV10 by our DFT code.", "cubic_cell_side_angstrom": 10.711, "positions_angstrom": {"Ga": [[10.19, 9.52, 7.83], [0.11, 0.87, 10.02], [5.31, 6.52, 6.52], [2.14, 2.96, 10.08], [4.32, 7.17, 1.67], [1.9, 7.85, 3.02], [4.87, 6.82, 9.28], [2.19, 4.75, 2.42]], "O": [[3.7, 8.23, 3.3], [10.22, 7.62, 1.45], [4.29, 5.73, 7.88], [6.97, 4.51, 9.84], [8.64, 4.4, 1.44], [1.35, 9.49, 7.89], [3.97, 3.05, 9.62], [1.69, 1.33, 9.15], [1.94, 4.23, 8.7], [0.19, 0.83, 1.23], [9.6, 0.39, 8.68], [3.9, 5.39, 2.42], [5.37, 0.91, 0.41], [5.24, 8.76, 0.83], [5.68, 2.5, 7.79], [9.26, 5.73, 4.03], [6.38, 10.04, 9.05], [7.76, 7.07, 0.41], [3.69, 8.29, 9.36], [9.13, 3.36, 7.91], [9.77, 9.61, 6.04], [4.04, 10.65, 8.16], [9.64, 10.34, 3.57], [5.44, 0.21, 5.67], [3.98, 0.45, 2.87], [10.46, 3.14, 3.51], [2.69, 3.79, 3.96], [7.77, 1.97, 10.33], [0.83, 4.74, 1.25], [8.06, 8.21, 3.53], [5.27, 2.5, 4.04], [6.24, 9.99, 3.29], [6.15, 6.85, 2.34], [7.88, 3.41, 5.36], [6.03, 7.58, 8.04], [9.02, 8.37, 8.68], [9.73, 5.41, 9.5], [0.47, 1.21, 6.21], [4.37, 8.41, 6.13], [2.29, 2.53, 1.2], [2.82, 2.37, 6.53], [0.15, 9.5, 10.44], [1.27, 6.12, 3.42], [0.8, 7.12, 9.41], [2.77, 10.26, 0.28], [2.47, 7.43, 1.19], [1.28, 9.58, 2.59], [9.79, 6.31, 6.87], [7.17, 8.9, 6.1], [7.9, 0.94, 6.1], [0.97, 8.19, 4.75], [7.24, 6.09, 6.21], [1.45, 1.14, 3.79], [5.85, 3.33, 1.43], [8.28, 9.89, 0.91], [1.74, 6.47, 6.68], [0.44, 4.3, 5.98], [10.6, 2.75, 10.32], [4.96, 6.07, 0.18], [5.2, 6.37, 4.7], [7.69, 1.57, 3.17], [6.78, 4.72, 3.34], [5.03, 4.1, 5.98], [2.56, 10.19, 5.56]], "Sn": [[9.57, 7.27, 10.25], [1.29, 2.77, 5.01], [7.25, 6.49, 4.19], [5.63, 9.56, 7.26], [7.01, 8.58, 1.74], [10.12, 9.69, 1.71], [0.58, 10.23, 4.78], [0.59, 5.52, 8.1], [4.73, 4.46, 4.01], [4.62, 10.11, 10.13], [1.92, 8.5, 10.28], [6.67, 5.19, 1.0], [0.28, 6.23, 5.19], [4.35, 9.79, 4.35], [2.22, 0.65, 1.95], [8.8, 3.61, 9.89], [2.29, 0.59, 7.36]], "Zn": [[8.03, 7.53, 7.28], [5.87, 2.64, 10.04], [0.18, 2.89, 1.58], [9.4, 1.67, 7.09], [8.57, 4.67, 6.66], [10.13, 5.76, 2.17], [2.4, 8.26, 6.55], [7.9, 0.16, 9.83]], "Zr": [[3.93, 3.7, 7.73], [7.9, 10.19, 4.71], [8.47, 3.39, 3.44], [5.82, 1.51, 2.3], [6.23, 2.24, 5.92]]}}, "density": {"method": "The volume that VASP's r²SCAN+rVV10 gave after the learned potential's quench.", "known_error": "It was 4% from the measured density (root mean square) in 45 oxide glasses and dense films.", "g_per_cm3": 6.19}, "thermal_conductivity": {"method": "Calculated by the harmonic theory of Allen and Feldman, in r²SCAN+rVV10 without spin, by our plane-wave PAW DFT code. That relaxed the cell's atoms again at its volume, to 0.003 eV/Å, and found its force constants by perturbation theory, at 500 eV and Γ. They were interpolated to 4×4×4 wavevectors, with the long-ranged forces of the Born charges. A mode's diffusivity sums its couplings to the others by the heat flux, and we gave that sum's delta function a Gaussian's standard deviation of 1.1 meV, which is four spacings of the lower half of the modes. The modes have Bose–Einstein statistics, and the structure is frozen at every temperature. Anharmonicity, the long free paths of sound waves, any electrons' heat and a film's interfaces are left out.", "known_error": "It usually reads low, and it failed its check on films. For about 55 bulk oxide glasses at room temperature, it gave a median 0.8 of the measured value, and 0.65 to 1.1 for eight in ten. About a quarter of those were measured as diffusivities, which we multiplied by our own heat capacities. For 19 oxide and nitride films the median was 0.8 too, but that range was 0.5 to 1.6, and it predicted the changes between one laboratory's films no better than assuming none. In–Zn and In–Ga–Zn oxides read 0.45 to 0.75, and no oxide of Hf or Zr could be checked. Other temperatures are nearly unchecked, and the cold values can be much lower still, as Si₃N₄'s was at 100 K.", "at_300_k_w_per_m_k": 0.905, "along_x_y_and_z_at_300_k_w_per_m_k": [0.883, 0.93, 0.901], "by_temperature_w_per_m_k": {"100 K": 0.466, "150 K": 0.639, "200 K": 0.76, "250 K": 0.845, "300 K": 0.905, "400 K": 0.978, "500 K": 1.02, "600 K": 1.04}}, "dielectric_response": {"method": "Perturbation theory in r²SCAN+rVV10 by our DFT code, on a shifted 2×2×2 mesh, with the ions' part from the harmonic modes at Γ. One soft mode can dominate that part in a cell.", "known_error": "These weren't themselves checked against measurements. In 356 oxide cells both constants were a median 2% above those of a method in VASP, whose static constant erred by about 25% against measured oxides. That one was 1.6 to 1.8 times too high for five of nine films with much La or Zr, and only 0.4 to 0.6 of the four highest measured constants, those of Nb₂O₅, SrTa₂O₆, LaLuO₃ and a bismuth borate.", "electronic_dielectric_constant": 4.23, "static_dielectric_constant": 15.6, "mean_born_charges_e": {"Ga": 3.11, "O": -2.16, "Sn": 4.14, "Zn": 2.26, "Zr": 4.93}}, "run_times": ["r²SCAN+rVV10 relaxation, perturbation theory with a field and Allen–Feldman sums in our DFT code (102 atoms): 839 s on 16 vCPUs (AMD EPYC)."]}